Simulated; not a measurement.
{"formula": "Mn2Ru", "space_group": "Fd-3m", "property": "relaxed structure and formation energy", "method": {"name": "r²SCAN", "program": "dft", "known_error": "On magnetic metals in our tests, it missed measured formation enthalpies by 0.08 eV per atom and volumes by 2% on average. Its competing phases and elements may have used any of our builds. Put on one zero, their energies agreed within 0.13 meV per atom in nine of ten, but about one magnetic run in fifty ended in another state."}, "notes": ["A learned potential took the relaxation's first steps, and DFT finished it. No distortion of lower symmetry was looked for, except any that an order of spins or orbitals brings, so the crystal may be unstable against one.", "The hull is built from a list of measured and predicted phases of these elements, in the same method. Most of those were relaxed by a learned potential and then loosely by DFT, which in a few left the potential's cell as it was.", "In our tests the cohesive energies of 22 transition metals missed by 0.4 eV per atom on average, and a compound carries its elements' errors in proportion.", "The states at the Fermi level are averaged over about 0.1 eV.", "The formation energy is relative to antiferromagnetic δ-Mn (lower in r²SCAN than its usual form) and hcp Ru.", "r²SCAN can give a metal moments that are too large, or that the real one lacks, and can choose the wrong order.", "r²SCAN's large moments on Mn made several metals' volumes over 5% too large in our tests."], "caution": "Some of these results are doubtful; see the notes after them.", "values": {"formation_energy_eV_per_atom": 0.152, "energy_above_hull_meV_per_atom": 294, "cohesive_energy_eV_per_atom": 4.1, "band_gap_eV": 0.0, "states_at_fermi_level_per_eV_per_atom": 1.08, "unenhanced_sommerfeld_coefficient_mJ_per_K2_per_mol_of_atoms": 2.54, "density_g_per_cm3": 8.83, "volume_Å3_per_atom": 13.22, "magnetic_order": "antiferromagnetic", "kind_of_order_is_decided_in_this_method": true, "net_moment_μB_per_formula_unit": 0.0, "dimensions_of_bonding": 3, "is_polar": false, "nearest_neighbours_Å": {"Mn–Mn": 2.41, "Mn–Ru": 2.83}, "neighbours": {"Mn": "6 Mn at 2.41 Å and 6 Ru at 2.83 Å [icosahedron]", "Ru": "12 Mn at 2.83 Å and 4 Ru at 2.95 Å"}, "lowest_mixture_of_other_formulas": [{"formula": "Mn3Ru", "space_group": "P4/mmm", "share_of_atoms": 0.667, "formation_energy_eV_per_atom": -0.151, "structure_is_from": "our own calculations"}, {"formula": "MnRu", "space_group": "Pm-3m", "share_of_atoms": 0.333, "formation_energy_eV_per_atom": -0.122, "structure_is_by_analogy": true}], "energy_above_that_mixture_meV_per_atom": 294}, "structure": {"origin_choice": 2, "cell": {"a": 6.821}, "sites": [["Mn", "16c", 0, 0, 0], ["Ru", "8b", 0.375, 0.375, 0.375]], "relaxed_in": "r²SCAN", "before_relaxation": {"source": "a calculated one from the Open Quantum Materials Database", "space_group": "Fd-3m", "origin_choice": 2, "cell": {"a": 6.56}, "sites": [["Mn", "16c", 0, 0, 0], ["Ru", "8b", 0.375, 0.375, 0.375]]}}, "notes_on_the_results": {"notes": ["Another structure of this formula, one from OQMD in space group P6_3/mmc, lies 72 meV per atom below the crystal. That structure has a formation energy of 0.080 eV per atom and 12.8 Å³ per atom, and is listed with 12 atoms in its primitive cell. On its own mesh of k-points, that structure's gap is zero in r²SCAN.", "In its magnetic order, a distortion strains the crystal by up to 0.6% and shifts atoms by up to 0.06 Å, which is averaged out in the structure that is given."]}, "run_times": {"relaxation_and_ground_state": ["The learned potential PET-OMat, first guess at the structure, which DFT may not use (6 atoms): 11 s on 4 vCPUs (AMD EPYC).", "r²SCAN single point, 4 runs (6 atoms, spin-polarised): from 10 s (5×5×5 k-mesh) to 42 s (8×8×8 k-mesh, light settings) on 4 vCPUs, summing to 2.0 min.", "r²SCAN relaxation (6 atoms, 8×8×8 k-mesh, spin-polarised, 6 steps): 19 s on 4 vCPUs (Intel Xeon).", "r²SCAN relaxation, 7 runs (spin-polarised): from 9 s (6 atoms, 8×8×8 k-mesh, 7 steps) to 46 s (12 atoms, 256 k-points, 11 steps) on 16 vCPUs (AMD EPYC), summing to 2.5 min.", "r²SCAN single point, 25 runs: from 3 s to 34 s (both of those: 6 atoms, 432 k-points, spin-polarised, light settings) on 4 vCPUs, summing to 5.9 min.", "r²SCAN single point, 6 runs (12 atoms, spin-polarised): from 8 s (216 k-points, light settings) to 18 s (500 k-points) on 16 vCPUs, summing to 75 s.", "r²SCAN single point with band energies (12 atoms, 500 k-points, bands at 149 k-points, spin-polarised): 43 s on 16 vCPUs (AMD EPYC).", "Together these used 1.8 vCPU-hours."]}}